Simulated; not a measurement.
{"formula": "IrS2", "space_group": "Pnma", "property": "point defect", "of": {"defect": "Cl on S's site", "site": ["S", "4c", 0.4914, 0.25, 0.723]}, "method": {"name": "r²SCAN supercell at one k-point, searched from several starting structures in PBEsol, corrected for its size, and set against HSE06's band edges", "program": "VASP 6.6.1, with our DFT code for the band edges and the permittivity, and pydefect 0.10.1 for the correction", "known_error": "Twenty donors' levels were 0.15 eV from measured ones on average, but the seven deeper than 0.1 eV were 0.4 off and the worst 1.4; formation energies were 0.5 eV off for Schottky and Frenkel pairs, nearly all in halides, and a like calculation of neutral oxygen vacancies was 0.8 eV off."}, "notes": ["Cl₂ is taken as no richer than at 1000 K and 1 bar, and all else is at 0 K.", "Only the nearest neighbours are listed, so longer bonds may be left out."], "caution": "Some of these results are doubtful; see the notes after them.", "values": {"host_band_gap_eV": 1.13, "stable_charges": [1, 0], "further_charges_may_be_stable": true, "transition_levels": [{"charges": "+1/0", "above_valence_band_eV": 1.08, "below_conduction_band_eV": 0.06, "kind": "shallow donor"}], "formation_energy_with_fermi_level_at_valence_band_top_eV": {"+1": 0.28, "0": 1.36}, "formation_energy_with_fermi_level_in_mid_gap_eV": 0.85, "growth_for_these_energies": {"favours_the_defect": "most", "chemical_potentials_from_elements_at_0_K_eV": {"Cl": -1.2, "S": -0.6}, "in_equilibrium_with": ["Cl₂ gas at 1000 K and 1 bar", "solid Ir₂S₃ from the Materials Project"]}}, "structure": {"cell": {"a": 19.949, "b": 3.58, "c": 5.655}, "sites": [["Ir", "4c", 0.0773, 0.25, 0.0733], ["Ir", "4c", 0.3038, 0.25, 0.0588], ["S", "4c", 0.1237, 0.25, 0.4531], ["S", "4c", 0.2633, 0.25, 0.6792], ["S", "4c", 0.3591, 0.25, 0.4366], ["S", "4c", 0.4914, 0.25, 0.723]], "relaxed_in": "r²SCAN", "starting_structure": "a measured one from the Crystallography Open Database"}, "ground_state": {"method": "r²SCAN", "program": "our DFT code", "energy_above_hull_meV_per_atom": 0, "magnetic_order": "none"}, "notes_on_the_results": {"notes": ["Charges from +1 to −1 were calculated, in a supercell of 96 atoms whose images lie 9.1 Å apart. There, at one mean-value k-point, away from Γ, VASP relaxed twelve defect structures with PBEsol, and then, with r²SCAN, the best at each charge that the defect held. A relaxation stops, often at its first step in the second functional, once it is predicted to gain under 4 meV more in the first or 8 meV in the second, and that gain is counted. One that runs out of steps may have up to 50 meV left. The size correction (after Kumagai and Oba) uses a static permittivity of 14.5 to 18.8 by axis. Of three sites it is on the one that is lowest at a charge of +1, by 1.12 and 1.14 eV in PBEsol. Its other charges were started only there, and on another site its levels may differ. Of the four sites that S has, only three were calculated.", "Aligned by the mean electrostatic potential, HSE06's valence-band top lies 0.39 eV below r²SCAN's, and its conduction-band bottom 0.10 eV above r²SCAN's, whose gap is 0.64 eV with the supercell's settings. These values leave out spin–orbit coupling, which hardly changes the ground state's gap. Unless it is said below, a deep level stays put while those edges move, so its depth changes by that edge's shift.", "The level (+1/0) is shallow: no deeper state of its electron was found by a search that began in PBEsol, and a hydrogen-like model with a calculated band mass of 1.1 free-electron masses binds it by roughly 0.058 eV.", "At a charge of +1, it has 3 Ir at 2.46 to 2.50 Å, where S had 3 Ir at 2.40 Å.", "This method can miss carriers that trap themselves on low-spin Co in its oxides, so it may miss one on Ir here, and a shallow level may in truth be deep. At a charge of −1 the extra electrons spread widely from each of the search's usual starting structures that settled in PBEsol, whose conduction band lies too low. So four distorted starting structures were relaxed again at a k-point where that band lies 0.09 eV higher. The lowest structure that kept those electrons localised gave no such state back at the usual k-point, with its atoms held. A DX centre isn't ruled out.", "With the Fermi level at the valence-band top, the formation energy is 2.56 eV at a charge of −1. By these runs that charge is never stable, and in a larger cell the defect may not keep it.", "The remaining notes are on the crystal's structure and ground state.", "Only estimates put some other structures of this formula higher, so one may still be lower. They rest partly on stored DFT results in our DFT code's r²SCAN, and partly on a structure that a learned potential relaxed, and DFT didn't.", "At its size, the gap in r²SCAN is typically 20 to 40% too narrow, by our tests, and can be under half the real one."]}, "run_times": {"this_property": ["Our DFT code, r²SCAN single point (24 atoms, 24 k-points): 14 s on 4 vCPUs (AMD EPYC).", "Our DFT code, HSE06 single point with band energies (24 atoms, 42 k-points, bands at 4 k-points): 3.2 min on 32 vCPUs (AMD EPYC).", "Our DFT code, r²SCAN single point with band energies (24 atoms, 80 k-points, bands at 4 k-points): 9 s on 16 vCPUs (AMD EPYC).", "Our DFT code, r²SCAN DFPT Γ-point phonons, permittivity and Born charges with their ground state (24 atoms, 96 k-points, further k-points of its own for the field's response): 4.4 min on 16 vCPUs (AMD EPYC).", "pydefect, finite-size charge corrections, 13 runs: 2 to 4 s each on 4 vCPUs, summing to 34 s.", "Its runs, timed or not, include those on the perfect crystal, and any on an element, but not those behind its hull of competing phases."]}}